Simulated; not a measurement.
{"title": "A matched pair for the selective deposition of Mo: MoOCl₄, with Hacac as the inhibitor, on TiN(100) and on Al₂O₃", "precursor": "MoOCl₄ [tetrachlorooxomolybdenum]", "inhibitor": "Hacac [acetylacetone (enol)]", "co-reactant": "H₂ [hydrogen]", "series": ["Selective deposition: each precursor, after Hacac [acetylacetone (enol)], on two surfaces. The first is bare TiN(100), and the second is amorphous Al₂O₃ with 7.2 OH per nm²", "Selective deposition: MoOCl₄ [tetrachlorooxomolybdenum], after each inhibitor, on two surfaces. The first is bare TiN(100), and the second is amorphous Al₂O₃ with 7.2 OH per nm²"], "method": "Plane-wave PAW DFT, on periodic slabs. Learned potentials quenched any glass and proposed the poses and paths, and r²SCAN+rVV10 refined the lowest, so it gives the structures, bond lengths and charges. The other functionals' energies are single points on those structures, with hybrids only where the slab has a gap. A lower pose or path may exist, and only a few sorts of first reaction were searched. On a layer those were up to three sorts at what is left of the surface, and one attack on the inhibitor.", "known_errors": "Such calculations failed our test of whether they predict a measured selectivity. A kinetic rule, which we fixed beforehand, turned their energies into a call of growth on one surface, on the other, or with no selectivity. It was right for 22 of 50 published cases (44%), where always saying “no selectivity” is right for 25. Of the 25 selective cases it got 6 and had 3 backwards, and it called 9 of the other 25 selective. Where all the functionals agreed it was right for 19 of 38. On 24 further cases it got 11, as does that same guess. This tests the slabs, the energies and that rule together, and says nothing of any one energy's accuracy. The simpler comparisons of rates that are given here weren't tested themselves, and neither they nor the methods' agreement should be read as a forecast of whether or where a film grows. Each surface is one small, ideal patch, which is taken to stay as it is. A rate is that of the most reactive site that was found, however scarce, so a face with few such sites can seem as reactive as one with many. Steps, grain boundaries, dirt, later reactions, the precursor's decomposition in the gas and the growth of nuclei are left out, so a ratio of first steps' rates isn't a film's selectivity. This method's transition states missed our check against measurements: r²SCAN+rVV10 put 18 of 19, mostly of small molecules on silicon and metals, lower against the gas than experiments do, and was off by 0.38 eV on average (76% of their mean size, or 3.7 decades in a rate at 250 °C), and rev-vdW-DF2 by 0.30 eV (59%). A second check judged r²SCAN+rVV10's mean errors by pass marks that we fixed beforehand. Its measurements are mostly of small molecules, and its desorptions mostly of weakly bound ones, near 200 K. The 55 free-energy barriers to desorption from metals were 22% off, mostly too high, which passes, but is no better than guessing one value for all (rev-vdW-DF2 was 30% off, mostly too low, and misses). Without Au and Ag r²SCAN+rVV10's error is 32%, which would miss. The 31 on bare oxides and graphite were 18% off, which passes (rev-vdW-DF2 was 29% off, and misses). The 20 prefactors of desorption were 1.5 decades off, mostly too high, which only just passes, but is no better than guessing one value for all. The 16 free-energy barriers to a first reaction on metals were 26% off, mostly too low, which misses (rev-vdW-DF2 was 26% off, mostly too low, and misses). The 14 free-energy barriers to a layer's decomposition on metals were 51% off, mostly too high, which misses, and is no better than guessing one value for all (rev-vdW-DF2 was 50% off, and misses). The worst was four times too high, in a perfect layer that left its fragments no free site, and 3 more layers gave no value. The 10 chances that a precursor reacts at a collision were 4.2 decades off, too high in 8, which misses, and is no better than guessing one value for all (rev-vdW-DF2 was 4.0 decades off, too high in 8, and misses). About half of those references are our estimates from the dose that saturates a face, whereas the calculation is for its best site. The 12 chances that H₂ or CH₄ reacts at a collision with a metal were 1.6 decades off, too high in 12, which passes (rev-vdW-DF2 was 1.0 decades off, too high in 10, and passes). The 43 full layers' densities were 27% off, which misses. On metals the outcome was right for 42 of 43 molecules that react on heating, and 18 of 27 that leave whole, which misses. Another 5 of its slowest cases hadn't ended. No rate was checked for a precursor of Mo, Ru or Hf, on a native oxide, or for any precursor on a layer. The Al₂O₃ slab isn't in its lowest form. The values here count from the slab as it was prepared, unless they say otherwise.", "definitions": "Energies are electronic ones, in eV, with no zero-point term. A binding energy, a top and a reaction energy count from the surface and the molecule apart, and are negative where they lie lower. A reaction's top is its highest saddle, or what stands in for one, and its products may lie higher still. Its barrier is that top above the whole molecule's bound state, as it's given. No barrier was searched between that state and the gas or a path's start, so the desorption barrier is taken as the binding's size. A reaction's values are those of the site where its path was followed, and its product may lie lower at another. A table of the fastest reaction's rates takes each method's own fastest at each temperature. But on a layer each reaction's way in from the gas was followed too, and gives the top where it's the harder step. A layer's loss counts from the intact layer, with any co-reactant apart. It's that of one of the better-held molecules, so a weaker one may go sooner, and the last ones later. A method that has no value for it is given r²SCAN+rVV10's in the fates. Those and the uptakes are a freshly dosed layer's, before any co-reactant. A star marks what is bound to the surface, and ·H a molecule or ligand that has taken up a hydrogen.", "rates": {"about": "Rates are by transition-state theory, from each named method's energies on r²SCAN+rVV10's structures, with a value for each temperature. The spread is the range of the methods' logarithms. rev-vdW-DF2 and optB88-vdW are close kin, so their agreement shows little. Gases are ideal, with their translation, rigid rotation, symmetry number and spin. Calculated vibrations are r²SCAN+rVV10's harmonic ones, of the whole molecule and of the surface's light atoms that it engages. A small imaginary one counts as real, and any under 50 cm⁻¹ is raised to that. Vibrations from the clean face are r²SCAN+rVV10's harmonic ones for the same sort of state without the inhibitor, so they leave out any entropy that crowding takes. Estimated vibrations come from a rule of ours, which turns a gas's rigid motions into soft vibrations and is fitted to calculated ones, so their prefactors are only typical ones. On 919 calculated states, most of them outside that fit, it misses the free energy's thermal part by 12% on average (about 13-fold in a rate at 280 °C), and by far more with bulky ligands, so it's shifted to match a like calculated state where there is one. Every site is taken to cover 0.2 nm², to match the calculated one, to ignore its neighbours and to trap each molecule that strikes it while it's empty. Desorption follows from that by detailed balance. “At once” marks a constant over kT/h, about 10¹³ s⁻¹, where this theory fails and no spread is given. A reaction's rate is how fast an unreacted site is converted for good, if that were its only reaction. A product can fall back until its by-product leaves, or until a further step uses it up, which is assumed to take a second. Only the time that a site spends unreacted is counted, so a rate can exceed that step's. A layer's group that leaves as a molecule counts as lost only once it's in the gas. An H atom that splits off an arriving molecule on a metal is assumed not to return. The rate includes the wait for a molecule, so it can't exceed the collisions, and methods that all reach that limit may still differ on the barrier. Tunnelling, other conformers and a weakly bound molecule's free gliding are left out, so the spread isn't the whole error. These are single steps on an ideal face, and not rates of growth.", "celsius": [250, 400, 550], "pressures_Pa": {"precursor": 10, "inhibitor": 100, "co-reactant": 100}}, "surfaces": {"TiN(100)": {"is": "bare TiN(100)", "work_function_eV": {"r²SCAN+rVV10": 2.79}}, "Al₂O₃": {"is": "amorphous Al₂O₃ with 7.2 OH per nm²", "note": "This is one patch of 1.1 nm² of one glass, whose sites differ from each other and from other patches'.", "slab's_band_edges_from_the_vacuum_eV": {"r²SCAN+rVV10": {"highest_filled": -6.72, "lowest_empty": -2.14}, "HSE06-D3(BJ)": {"highest_filled": -7.6, "lowest_empty": -1.92}}}}, "precursor_on_the_clean_surfaces": {"TiN(100)": {"cell": "1.16 nm², 104 atoms before the gas, 3×3 k-points and 540 eV", "doubts": ["Some of these results are doubtful; see the notes after them."], "whole_molecule": {"held_by": "1 bond between its O and the face's Ti, 3 bonds between its Cl and the face's Ti and 1 bond between its Mo and the face's N", "shortest_distances_Å": {"its O to the face's Ti": 1.75, "its Cl to the face's Ti": 2.41, "its Mo to the face's N": 2.2}, "its_most_stretched_bond": "Mo–O, by 22%", "bader_charge_of_the_bound_molecule_e": -1.71, "binding_energy_eV": {"r²SCAN+rVV10": -6.12, "rev-vdW-DF2": -5.04, "optB88-vdW": -5.32, "spread": "1.08 eV (18%)"}, "vibrations": "calculated", "desorption": {"log10_prefactor_per_second_at_400_C": 18.3, "log10_rate_constant_per_second": {"r²SCAN+rVV10": [-39.4, -26.5, -18.4], "rev-vdW-DF2": [-29.1, -18.5, -11.8], "optB88-vdW": [-31.7, -20.5, -13.5], "spread": [10.3, 8.0, 6.6]}}}, "fastest_reaction_by_r²SCAN+rVV10_at_400_C": {"equation": "MoOCl₄ → MoOCl₃* + Cl*", "doubts": ["Some of these results are doubtful; see the notes after them."], "sort": "scission of its Mo–Cl bond", "lengths_at_its_top_Å": {"Mo–Cl, parting": 3.35}, "bader_charge_of_the_gas's_atoms_at_its_end_e": -2.06, "reaction_energy_eV": {"r²SCAN+rVV10": -6.42, "rev-vdW-DF2": -5.38, "optB88-vdW": -5.67, "spread": "1.04 eV (16%)"}, "vibrations": "calculated", "log10_prefactor_per_second_at_400_C": 12.6, "notes_on_the_results": {"doubts": ["By r²SCAN+rVV10 at 400 °C its product mostly falls back, so its rate rests on the assumed further step, and would be higher if that is quicker."]}}, "notes_on_the_results": {"doubts": ["The bound molecule has a bond far longer than in the gas (Mo–O, by 22%), so it's only loosely called whole."]}}, "Al₂O₃": {"cell": "1.11 nm², 111 atoms before the gas, 1×1 k-points and 540 eV", "doubts": ["Some of these results are doubtful; see the notes after them."], "whole_molecule": {"held_by": "1 bond between its Mo and the face's O, 2 hydrogen bonds between its Cl and the face's H and 1 hydrogen bond between its O and the face's H", "shortest_distances_Å": {"its Mo to the face's O": 2.04, "its Cl to the face's H": 2.07, "its O to the face's H": 2.22}, "its_most_stretched_bond": "Mo–Cl, by 12%", "bader_charge_of_the_bound_molecule_e": -0.23, "binding_energy_eV": {"r²SCAN+rVV10": -1.62, "rev-vdW-DF2": -1.32, "optB88-vdW": -1.55, "HSE06-D3(BJ)": -1.74, "spread": "0.42 eV (26%)"}, "vibrations": "calculated", "desorption": {"log10_prefactor_per_second_at_400_C": 17.5, "log10_rate_constant_per_second": {"r²SCAN+rVV10": [3.6, 6.7, 8.7], "rev-vdW-DF2": [6.5, 9.0, 10.5], "optB88-vdW": [4.3, 7.2, 9.1], "HSE06-D3(BJ)": [2.4, 5.8, 7.9], "spread": [4.1, 3.2, 2.6]}}}, "fastest_reaction_by_r²SCAN+rVV10_at_400_C": {"equation": "O–H* + MoOCl₄ → O–MoOCl₃* + HCl", "sort": "exchange of its Cl with the face's O–H", "lengths_at_its_top_Å": {"O–H, parting": 1.22, "H–Cl, forming": 1.55, "Mo–O, forming": 1.88}, "reaction_energy_with_the_by_product_in_the_gas_eV": {"r²SCAN+rVV10": -1.16, "rev-vdW-DF2": -0.96, "optB88-vdW": -1.11, "HSE06-D3(BJ)": -1.36, "spread": "0.40 eV (34%)"}, "the_same_with_the_product_settled_to_a_lower_form_which_the_rates_do_not_use_eV": {"r²SCAN+rVV10": -1.3, "rev-vdW-DF2": -1.1, "optB88-vdW": -1.3, "HSE06-D3(BJ)": -1.56, "spread": "0.46 eV (35%)"}, "desorption_barrier_of_the_by_product_eV": {"r²SCAN+rVV10": 0.53, "rev-vdW-DF2": 0.45, "optB88-vdW": 0.54, "HSE06-D3(BJ)": 0.54, "spread": "0.09 eV (17%)"}, "vibrations": "calculated", "log10_prefactor_per_second_at_400_C": 13.2}, "other_reactions": [{"equation": "MoOCl₄ → MoOCl₃* + Cl*", "doubts": ["Some of these results are doubtful; see the notes after them."], "r²SCAN+rVV10": {"reaction_energy_eV": -1.38}, "notes_on_the_results": {"doubts": ["At 400 °C its product mostly falls back.", "Its saddle is very loose, or another motion's."]}}], "notes_on_the_results": {"doubts": ["One of the face's protons moved to, or well towards, another atom under the bound molecule. The binding includes that, and no barrier to it was searched for."]}}}, "inhibitor_on_the_clean_surfaces": {"TiN(100)": {"cell": "1.16 nm², 104 atoms before the gas, 3×3 k-points and 540 eV", "whole_molecule": {"held_by": "2 bonds between its O and the face's Ti and 1 bond between its C and the face's Ti", "shortest_distances_Å": {"its O to the face's Ti": 1.99, "its C to the face's Ti": 2.27}, "its_most_stretched_bond": "C–O, by 14%", "bader_charge_of_the_bound_molecule_e": -1.17, "binding_energy_eV": {"r²SCAN+rVV10": -2.19, "rev-vdW-DF2": -1.7, "optB88-vdW": -1.95, "spread": "0.49 eV (22%)"}, "vibrations": "calculated", "desorption": {"log10_prefactor_per_second_at_400_C": 19.6, "log10_rate_constant_per_second": {"r²SCAN+rVV10": [-0.6, 4.0, 6.8], "rev-vdW-DF2": [4.1, 7.6, 9.7], "optB88-vdW": [1.8, 5.8, 8.3], "spread": [4.7, 3.6, 2.9]}}}, "fastest_reaction_by_r²SCAN+rVV10_at_400_C": {"equation": "Hacac → acac* + H*, by O–H scission, with the H going to the face's N", "doubts": ["Some of these results are doubtful; see the notes after them."], "sort": "scission of its O–H bond at the face's N", "lengths_at_its_top_Å": {"O–H, parting": 1.14, "H–N, forming": 1.37}, "bader_charge_of_the_gas's_atoms_at_its_end_e": -0.5, "vibrations": "calculated", "log10_prefactor_per_second_at_400_C": 14.4, "notes_on_the_results": {"doubts": ["By r²SCAN+rVV10 at 400 °C its H could return within a second, so its rate holds only if that H is carried off."]}}, "other_reactions": [{"equation": "Hacac → C₅H₇O₂* + H*, by C–H scission, with the H going to the face's N", "notes_on_the_results": {"doubts": ["At 400 °C its product mostly falls back."]}}]}, "Al₂O₃": {"cell": "1.11 nm², 111 atoms before the gas, 1×1 k-points and 540 eV", "whole_molecule": {"held_by": "1 bond between its O and the face's Al and 1 hydrogen bond between its O and the face's H", "shortest_distances_Å": {"its O to the face's Al": 1.96, "its O to the face's H": 1.96}, "bader_charge_of_the_bound_molecule_e": -0.01, "binding_energy_eV": {"r²SCAN+rVV10": -1.44, "rev-vdW-DF2": -1.28, "optB88-vdW": -1.52, "HSE06-D3(BJ)": -1.39, "ωB97M-V": -1.5, "spread": "0.24 eV (17%)"}, "vibrations": "calculated", "desorption": {"log10_prefactor_per_second_at_400_C": 18.6, "log10_rate_constant_per_second": {"r²SCAN+rVV10": [6.1, 8.9, 10.7], "rev-vdW-DF2": [7.7, 10.1, 11.7], "optB88-vdW": [8.3, 10.2], "HSE06-D3(BJ)": [6.6, 9.3, 11.0], "ωB97M-V": [5.6, 8.5, 10.3]}}}, "fastest_reaction_by_r²SCAN+rVV10_at_400_C": {"equation": "OH* + Hacac → acac* + H₂O", "sort": "condensation of its O–H with the face's O–H group", "lengths_at_its_top_Å": {"O–H, parting": 1.65, "H–O, forming": 0.99, "Al–O, forming": 2.44}, "reaction_energy_with_the_by_product_in_the_gas_eV": {"r²SCAN+rVV10": -0.27, "rev-vdW-DF2": -0.13, "optB88-vdW": -0.3, "HSE06-D3(BJ)": -0.29, "ωB97M-V": -0.36, "spread": "0.23 eV (85%)"}, "the_same_with_the_product_settled_to_a_lower_form_which_the_rates_do_not_use_eV": {"r²SCAN+rVV10": -0.67, "rev-vdW-DF2": -0.56, "optB88-vdW": -0.74, "HSE06-D3(BJ)": -0.71, "ωB97M-V": -0.78, "spread": "0.22 eV (33%)"}, "desorption_barrier_of_the_by_product_eV": {"r²SCAN+rVV10": 0.91, "rev-vdW-DF2": 0.77, "optB88-vdW": 0.84, "HSE06-D3(BJ)": 0.76, "ωB97M-V": 0.88, "spread": "0.15 eV (16%)"}, "vibrations": "calculated", "log10_prefactor_per_second_at_400_C": 13.1}, "other_reactions": [{"equation": "Hacac → acac* + H*, by O–H scission", "doubts": ["Some of these results are doubtful; see the notes after them."], "notes_on_the_results": {"doubts": ["At 400 °C its product mostly falls back.", "Another proposed path, which might be lower, came to nothing in DFT.", "Its reaction energy is that of a lower form of the product, to which no way was calculated."]}}]}}, "inhibitor_layers": {"TiN(100)": {"form": "a layer of C₅H₇O₂ from Hacac, held by O–Ti bonds (Hacac → C₅H₇O₂* + ½ H₂)", "doubts": ["Some of these results are doubtful; see the notes after them."], "molecules_in_the_cell": 6, "molecules_per_nm2": 3.4, "height_Å": 5.0, "bonds_to_the_face": {"O–Ti": {"for_each_molecule": 2.0, "mean_Å": 1.98}}, "share_of_the_face_hidden_from_above": 0.95, "widest_opening_from_above_Å": 0.7, "widest_opening_with_one_missing_Å": 2.2, "energy_of_adding_the_first_eV": {"r²SCAN+rVV10": -2.22, "rev-vdW-DF2": -1.87, "optB88-vdW": -2.12, "spread": "0.35 eV (16%)"}, "loss_by_H₂": {"equation": "C₅H₇O₂* + H₂ → Hacac + H*", "reaction_energy_with_the_by_product_in_the_gas_eV": {"r²SCAN+rVV10": 2.23, "rev-vdW-DF2": 1.91, "optB88-vdW": 2.25, "spread": "0.34 eV (15%)"}, "vibrations": "calculated", "log10_rate_per_molecule_per_second": {"r²SCAN+rVV10": [-11.6, -6.8, -4.0], "rev-vdW-DF2": [-9.2, -6.4, -4.7], "optB88-vdW": [-11.8, -7.1, -4.7], "spread": [2.6, 0.7, 0.7]}}, "notes_on_the_results": {"doubts": ["The program warned of the cell with 3 molecules (density in vacuum).", "The program warned of the cell with 4 molecules (density in vacuum).", "The program warned of the cell with 5 molecules (density in vacuum).", "The program warned of the cell with 7 molecules (density in vacuum).", "The program warned of the layer with a hole (density in vacuum)."]}}, "Al₂O₃": {"form": "a layer of C₅H₇O₂ from Hacac, held by O–Al bonds, in place of some of the face's OH (Hacac + OH* → C₅H₇O₂* + H₂O)", "molecules_in_the_cell": 4, "molecules_per_nm2": 3.6, "height_Å": 4.0, "bonds_to_the_face": {"O–Al": {"for_each_molecule": 2.0, "mean_Å": 1.92}}, "hydrogen_bonds": {"the face's O–H to its O": {"for_each_molecule": 0.5, "mean_Å": 2.01}}, "share_of_the_face_hidden_from_above": 0.92, "widest_opening_from_above_Å": 2.2, "widest_opening_with_one_missing_Å": 2.4, "face's_protons_left_in_the_cell": {"O–H": 4}, "energy_of_adding_the_first_eV": {"r²SCAN+rVV10": -0.67, "rev-vdW-DF2": -0.56, "optB88-vdW": -0.74, "HSE06-D3(BJ)": -0.71, "ωB97M-V": -0.78, "spread": "0.22 eV (33%)"}, "loss_by_heat": {"equation": "C₅H₇O₂* + H* → Hacac", "doubts": ["Some of these results are doubtful; see the notes after them."], "reaction_energy_with_the_by_product_in_the_gas_eV": {"r²SCAN+rVV10": 1.17, "rev-vdW-DF2": 1.03, "optB88-vdW": 1.34, "HSE06-D3(BJ)": 0.94, "ωB97M-V": 1.32, "spread": "0.40 eV (34%)"}, "vibrations": "calculated", "log10_rate_per_molecule_per_second": {"r²SCAN+rVV10": [3.4, 5.6, 7.0], "rev-vdW-DF2": [2.9, 5.2, 6.7], "optB88-vdW": [2.8, 5.2, 6.7], "HSE06-D3(BJ)": [4.0, 6.1, 7.4], "ωB97M-V": [2.9, 5.2, 6.7], "spread": [1.2, 0.9, 0.7]}, "notes_on_the_results": {"doubts": ["The layer is crowded, in that its weakest molecule gains 0.7 eV less than a lone one in r²SCAN+rVV10. Any one molecule's loss can relieve that, so a fast loss may only thin the layer."]}}, "loss_by_H₂": {"equation": "C₅H₇O₂* + H₂ → Hacac + H*", "doubts": ["Some of these results are doubtful; see the notes after them."], "reaction_energy_with_the_by_product_in_the_gas_eV": {"r²SCAN+rVV10": 2.18, "rev-vdW-DF2": 1.85, "optB88-vdW": 2.22, "HSE06-D3(BJ)": 1.83, "ωB97M-V": 2.35, "spread": "0.52 eV (24%)"}, "vibrations": "calculated", "log10_rate_per_molecule_per_second": {"r²SCAN+rVV10": [-13.4, -9.6, -7.2], "rev-vdW-DF2": [-13.2, -7.1], "optB88-vdW": [-13.5, -9.7, -7.3], "HSE06-D3(BJ)": [-12.9, -9.2, -6.9], "ωB97M-V": [-13.3, -7.1]}, "notes_on_the_results": {"doubts": ["The layer is crowded, in that its weakest molecule gains 0.7 eV less than a lone one in r²SCAN+rVV10. Any one molecule's loss can relieve that, so a fast loss may only thin the layer."]}}}}, "precursor_on_a_full_layer": {"TiN(100)": {"cell": "1.78 nm², with 244 atoms in the slab and its layer, 2×2 k-points and a cutoff of 540 eV", "doubts": ["Some of these results are doubtful; see the notes after them."], "whole_molecule": {"held_by": "the charge that it has traded with the surface, with no bond or hydrogen bond, going by distances", "shortest_distances_Å": {"its Mo to an inhibitor's H": 2.98}, "height_of_its_Mo_above_the_undisturbed_layer's_highest_heavy_atom_Å": 3.1, "bader_charge_of_the_bound_molecule_e": -0.9, "binding_energy_eV": {"r²SCAN+rVV10": -2.74, "rev-vdW-DF2": -2.22, "optB88-vdW": -2.48, "spread": "0.52 eV (19%)"}, "vibrations": "estimated", "desorption": {"log10_prefactor_per_second_at_400_C": 16.6, "log10_rate_constant_per_second": {"r²SCAN+rVV10": [-8.4, -2.8, 0.7], "rev-vdW-DF2": [-3.4, 1.1], "optB88-vdW": [-6.0, -0.9, 2.3]}}}, "fastest_reaction_by_r²SCAN+rVV10_at_400_C": {"equation": "MoOCl₄ → MoOCl₃* + Cl*", "doubts": ["Some of these results are doubtful; see the notes after them."], "sort": "scission of its Mo–Cl bond", "lengths_at_its_top_Å": {"Mo–Cl, parting": 3.2}, "vibrations": "from the clean face and estimated", "log10_prefactor_per_second_at_400_C": 10.9, "notes_on_the_results": {"doubts": ["By r²SCAN+rVV10 at 400 °C its product mostly falls back, so its rate rests on the assumed further step, and would be higher if that is quicker.", "Its product has a MoOCl₃ with no bond to the face or the layer. Whether that would stay wasn't calculated."]}}, "note_on_the_rates": "They take the molecule to wait as the bound ion, whose coverage isn't known. An empty site's rate, which is an upper limit, has a log10 of 1.9 at 400 °C in r²SCAN+rVV10.", "notes_on_the_results": {"doubts": ["The bound precursor is partly or wholly an ion, with no bond to the face or the layer. Such ions repel, so this binding holds only for about one to a cell, and doesn't show that they would fill the sites. No hybrid checked that transfer of charge, which semilocal functionals tend to overstate."]}}, "Al₂O₃": {"note": "These take the layer as given, though r²SCAN+rVV10 doesn't show it to stay at 250 or 400 or 550 °C.", "cell": "1.11 nm², with 159 atoms in the slab and its layer, 1×1 k-points and a cutoff of 540 eV", "doubts": ["Some of these results are doubtful; see the notes after them."], "not_searched": ["The clean face's reaction MoOCl₄ → MoOCl₃* + Cl* wasn't searched here."], "whole_molecule": {"held_by": "the charge that it has traded with the surface, with no bond or hydrogen bond, going by distances", "shortest_distances_Å": {"its Cl to an inhibitor's H": 2.9}, "height_of_its_Mo_above_the_undisturbed_layer's_highest_heavy_atom_Å": 1.1, "bader_charge_of_the_bound_molecule_e": -0.54, "binding_energy_eV": {"r²SCAN+rVV10": -0.93, "rev-vdW-DF2": -0.78, "optB88-vdW": -1.06, "HSE06-D3(BJ)": -1.02, "spread": "0.28 eV (30%)"}, "vibrations": "estimated", "desorption": {"log10_prefactor_per_second_at_400_C": 16.6, "log10_rate_constant_per_second": {"r²SCAN+rVV10": [9.0, 10.7, 11.8], "rev-vdW-DF2": [10.4, 11.8, 12.6], "optB88-vdW": [9.8, 11.0], "HSE06-D3(BJ)": [8.1, 10.1, 11.2]}}}, "other_reactions": [{"equation": "[C₅H₇O₂]* + MoOCl₄ → Cl* + [C₅H₇O₂]MoOCl₃*, where the inhibitor's group is in square brackets", "doubts": ["Some of these results are doubtful; see the notes after them."], "notes_on_the_results": {"doubts": ["Its saddle wasn't followed down to the reactants and the products.", "Its product is a neutral MoC₅H₇O₃Cl₃ with no bond to the face or the layer, which could desorb. That wasn't calculated, so its rate isn't that of anything's staying, and leaves out any escape before that product falls back.", "Other bonds changed too, or an inhibitor was pushed up, and the energies include that."]}}], "notes_on_the_results": {"doubts": ["The bound precursor is partly or wholly an ion, with no bond to the face or the layer. Such ions repel, so this binding holds only for about one to a cell, and doesn't show that they would fill the sites."]}}}, "precursor_on_a_layer_with_one_molecule_missing": {"TiN(100)": {"cell": "1.78 nm², with 230 atoms in the slab and its layer, 2×2 k-points and a cutoff of 540 eV", "not_searched": ["No further reaction was searched, since in the learned potential the precursor reacts freely with the face itself."], "whole_molecule": {"held_by": "bonding of its Cl to the face's Ti", "shortest_distances_Å": {"its Cl to the face's Ti": 2.49}, "height_of_its_Mo_above_the_undisturbed_layer's_highest_heavy_atom_Å": -0.7, "bader_charge_of_the_bound_molecule_e": -1.3, "binding_energy_eV": {"r²SCAN+rVV10": -3.23, "rev-vdW-DF2": -2.46, "optB88-vdW": -2.85, "spread": "0.77 eV (24%)"}, "vibrations": "estimated", "desorption": {"log10_prefactor_per_second_at_400_C": 18.9, "log10_rate_constant_per_second": {"r²SCAN+rVV10": [-11.4, -4.7, -0.4], "rev-vdW-DF2": [-4.0, 1.1, 4.3], "optB88-vdW": [-1.9, 1.9]}}}}, "Al₂O₃": {"note": "These take the layer as given, though r²SCAN+rVV10 doesn't show it to stay at 250 or 400 or 550 °C.", "cell": "1.11 nm², with 147 atoms in the slab and its layer, 1×1 k-points and a cutoff of 540 eV", "not_searched": ["The clean face's reaction MoOCl₄ → MoOCl₃* + Cl* wasn't searched here.", "The products of an attack at the O that anchors the inhibitor, with a ligand going to the face's Al didn't keep their bonds as DFT relaxed them."], "whole_molecule": {"held_by": "no bond or hydrogen bond, going by distances", "shortest_distances_Å": {"its Cl to an inhibitor's H": 2.65}, "height_of_its_Mo_above_the_undisturbed_layer's_highest_heavy_atom_Å": 0.4, "bader_charge_of_the_bound_molecule_e": -0.4, "binding_energy_eV": {"r²SCAN+rVV10": -0.76, "rev-vdW-DF2": -0.66, "optB88-vdW": -0.93, "HSE06-D3(BJ)": -0.71, "spread": "0.27 eV (36%)"}, "vibrations": "estimated", "desorption": {"log10_prefactor_per_second_at_400_C": 16.6, "log10_rate_constant_per_second": {"r²SCAN+rVV10": [10.7, 12.8], "rev-vdW-DF2": [11.6, 12.7, "at once"], "optB88-vdW": [9.0, 10.7, 11.7], "HSE06-D3(BJ)": [11.1, 12.3, 13.1]}}}, "notes_on_the_results": {"doubts": ["The precursor binds less strongly here than on the full layer. That layer's pose was tried here too, less the missing molecule, and did worse than there."]}}}, "comparison": {"about": "These are calculated steps on ideal slabs, and no forecast of whether or where a film grows, even where the methods agree. A rule that we built on such steps called 22 of 50 published cases of selective deposition rightly (44%), where always saying “no selectivity” gets 25. What follows comes from the same states as the rates above. The precursor's uptake is how often an empty site gains it for at least a second. Where the bound molecule stays that long, every collision is assumed to count, less any that a calculated saddle before that state turns back. Otherwise it's the collisions times the chance of its likeliest reaction that leaves its central atom there. It has a range where a product can fall back or carry that atom off, or where the whole molecule, if it ignored its neighbours, would fill most sites but leaves within a second, as the further step that uses that state up takes a second or no time. Where r²SCAN+rVV10 has a by-product leave within that second, its calculated exit is the further step, and gives no range. By our own criterion the inhibitor stays where a lone molecule takes the layer's form within 100 s at 100 Pa, and then can't return to the gas within a second. A form that loses an H to a metal, or an acidic one to a bare metallic nitride's N or a metal's adsorbed O (whose hop to the metal is assumed), stays instead unless it's over 0.2 eV uphill in free energy, with that H adsorbed or gone as H₂ at 0.1 Pa, and always where we lack the H's energy. The layer is then taken to be complete, unless heat removes one of its molecules, or takes one over the top of a scission on a metal (other than a β hydrogen's), within a second, which may only thin it, and the precursor then has no rate. Nor has it where a form that wouldn't last crosses such a top, or loses one of two fragments other than H, sooner than it returns to the gas. Otherwise, where no form stays the surface is taken to be clean, though a few molecules may still break there, and where only another form does, whose layer wasn't calculated, the precursor has no rate. A layer is full by our own cut-off on what a further molecule gains, and a missing molecule's site is as it was before the inhibitor came. Further bonds, cross-links and reactions of a molecule's leftover ligands are left out, and only a few sorts of loss were searched. A form that has given off a by-product is assumed not to return, though on a hydroxylated oxide it might, by taking a neighbouring OH's proton.", "the_inhibitor's_fate": {"TiN(100)": {"note": "These leave out its decomposition, which has no calculated rate.", "r²SCAN+rVV10": ["stays unless it decomposes", "stays unless it decomposes", "stays unless it decomposes"], "rev-vdW-DF2": ["stays unless it decomposes", "stays unless it decomposes", "stays unless it decomposes"], "optB88-vdW": ["stays unless it decomposes", "stays unless it decomposes", "stays unless it decomposes"]}, "Al₂O₃": {"r²SCAN+rVV10": ["thins or decomposes", "thins or decomposes", "thins or decomposes"], "rev-vdW-DF2": ["thins or decomposes", "thins or decomposes", "thins or decomposes"], "optB88-vdW": ["thins or decomposes", "thins or decomposes", "thins or decomposes"], "HSE06-D3(BJ)": ["thins or decomposes", "thins or decomposes", "thins or decomposes"], "ωB97M-V": ["thins or decomposes", "thins or decomposes", "thins or decomposes"]}}, "log10_of_the_precursor's_uptake_on_TiN(100)_over_that_on_Al₂O₃": {"without the inhibitor": {"r²SCAN+rVV10": [0.0, 0.0, 0.0], "rev-vdW-DF2": [0.0, 0.0, 0.0], "optB88-vdW": [0.0, 0.0, 0.0], "spread": [0.0, 0.0, 0.0]}}, "at_400_C": {"the inhibitor": "By r²SCAN+rVV10, on TiN(100) the inhibitor stays unless it decomposes, and on Al₂O₃ it thins or decomposes. On TiN(100) the layer's form lasts only if the H that it loses is carried off. On TiN(100) no rate is given for the layer's loss by heat. On Al₂O₃ heat removes a better-held molecule of the layer in about 10^-6 s (C₅H₇O₂* + H* → Hacac, +1.2 eV). What that leaves can differ from the calculated gap.", "without the inhibitor": "By r²SCAN+rVV10, on TiN(100) the precursor binds by 6.1 eV and stays, and is assumed to be taken up at every collision, which is an upper limit, as any barrier on its way in is left out. On TiN(100) its bound state already has a bond far longer than in the gas, and so is partly reacted. On Al₂O₃ the precursor is taken up by reacting (O–H* + MoOCl₄ → O–MoOCl₃* + HCl), at about 10^4 s⁻¹. Its calculated uptake is within tenfold on the two by all 3 methods. It's over 1 s⁻¹ on both by all 3 methods."}}, "run_times": {"about": "Measured hours of all the calculations that this pair draws on, most of which other records share. A card is a GPU.", "programs": ["dft", "dft", "PET-MAD-S 1.6.0", "simple-dftd3 1.7"], "r²SCAN+rVV10": {"core_hours": 1772.94}, "rev-vdW-DF2": {"core_hours": 137.97}, "optB88-vdW": {"core_hours": 160.33}, "HSE06-D3(BJ)": {"core_hours": 2.16, "card_hours": 0.22}, "ωB97M-V": {"core_hours": 2.44, "card_hours": 0.17}, "searches, and other runs": {"core_hours": 741.29, "card_hours": 0.36}}}